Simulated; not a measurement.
{"formula": "Cs3Bi2Cl9", "space_group": "P-3m1", "property": "dielectric response", "method": {"name": "r²SCAN perturbation theory for the field, and r²SCAN+rVV10 finite displacements for the vibrations, at 0 K", "program": "dft", "known_error": "In our tests of r²SCAN on salts of Pb or Bi, without spin–orbit coupling, the static permittivity was typically 17% from the measured one and up to 68% (12 crystals), and no electronic permittivity under 10 was compared with a measurement."}, "notes": ["The indices and the reflectance, at normal incidence, hold well below the gap and above the vibrations, and the polarisability is by Clausius and Mossotti's relation. A single permittivity is a mean over directions, and the single index and the reflectance follow from the mean electronic permittivity. The principal indices are listed lowest first, and the birefringence is their spread.", "Tensors have x along a and y in the plane of a and b, and a Born tensor is that of the atom at its site's listed position, with a row for each direction of the field. An element's sites are numbered in the structure's order.", "The listed frequencies are harmonic, at Γ and transverse, with each degenerate set given once. Stability away from Γ wasn't calculated.", "The remaining notes are on the crystal's structure and ground state.", "Without spin–orbit coupling, the gap in r²SCAN+rVV10 of a compound of Pb, Bi or Po can be far wider than the real one, as it is in PbTe and Bi₂Te₃.", "With spin–orbit coupling a gap in r²SCAN+rVV10 is usually too narrow, so it needn't be nearer the real one than the gap without."], "values": {"static_permittivity": 8.56, "electronic_permittivity": 3.31, "ionic_permittivity": 5.25, "refractive_index": 1.82, "principal_refractive_indices": [1.819, 1.819, 1.821], "birefringence": 0.001, "reflectance_below_the_gap": 0.085, "electronic_polarisability_Å3_per_formula_unit": 48.0, "static_permittivity_tensor": [[8.49, 0, 0], [0, 8.49, 0], [0, 0, 8.71]], "electronic_permittivity_tensor": [[3.31, 0, 0], [0, 3.31, 0], [0, 0, 3.31]], "born_charges_e": [{"site": "Cs1", "mean": 1.28, "tensor": [[1.42, 0, 0], [0, 1.42, 0], [0, 0, 1.01]]}, {"site": "Cs2", "mean": 1.31, "tensor": [[1.24, 0, 0], [0, 1.24, 0], [0, 0, 1.45]]}, {"site": "Bi", "mean": 4.16, "tensor": [[4.15, 0, 0], [0, 4.15, 0], [0, 0, 4.17]]}, {"site": "Cl1", "mean": -1.59, "tensor": [[-0.72, 0, 0], [0, -2.4, -1.49], [0, -1.12, -1.65]]}, {"site": "Cl2", "mean": -1.24, "tensor": [[-1.53, 0.47, -0.59], [0.47, -0.98, 0.34], [-0.68, 0.39, -1.22]]}], "infrared_active_frequencies_cm-1": [24, 33, 46, 49, 52, 75, 89, 92, 110, 116, 189, 210, 259, 288], "permittivity_that_each_adds": [0.03, 0.01, 0.01, 1.11, 0.82, 0.01, 0.81, 0.33, 0.01, 0.04, 1.36, 0.59, 0.11, 0.0], "other_optical_frequencies_cm-1": [34, 39, 44, 49, 52, 74, 84, 85, 112, 125, 246, 291], "highest_polar_longitudinal_frequency_cm-1": 290}, "structure": {"cell": {"a": 7.546, "c": 9.373}, "sites": [["Cs", "1a", 0, 0, 0], ["Cs", "2d", "1/3", "2/3", 0.339], ["Bi", "2d", "1/3", "2/3", 0.8084], ["Cl", "3e", 0.5, 0, 0], ["Cl", "6i", 0.1663, 0.8337, 0.661]], "relaxed_in": "r²SCAN+rVV10", "starting_structure": "a calculated one from the Materials Project"}, "ground_state": {"method": "r²SCAN+rVV10", "program": "dft", "energy_above_hull_meV_per_atom": 0, "magnetic_order": "none"}, "notes_on_the_results": {"notes": ["Of the 5.25 that the ions add to the mean permittivity, 1.36 comes from the vibration at 189 cm⁻¹ (kinetic energy 87% Cl and 13% Bi), 1.11 from that at 49 cm⁻¹ (67% Cs and 23% Bi) and 0.82 from that at 52 cm⁻¹ (74% Cs, 15% Bi and 12% Cl). The polar vibrations' mean frequency, weighted by what each adds and taken over inverse squares, is 73 cm⁻¹. That leaves out those under 49 cm⁻¹, which together add only 0.06.", "The lowest optical vibration's kinetic energy is 86% Cl and 14% Cs, and the highest one's 89% Cl and 10% Bi.", "The structure's symmetry forbids piezoelectricity.", "The remaining notes are on the crystal's structure and ground state.", "The crystal's relaxation began in space group P321 with 14 atoms in the primitive cell, and ended within 0.03 Å of the higher symmetry of space group P-3m1."]}, "run_times": {"this_property": ["r²SCAN+rVV10 finite-difference Γ-point phonons with their ground state (14 atoms, 18 k-points): 55 s on 16 vCPUs (AMD EPYC).", "r²SCAN DFPT permittivity and Born charges with their ground state (14 atoms, 18 k-points, further k-points of its own for the field's response): 18 s on 16 vCPUs (AMD EPYC).", "Together these used 19 vCPU-minutes."]}}